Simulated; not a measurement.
{"formula": "NpOs2", "space_group": "Fd-3m", "property": "relaxed structure and formation energy", "method": {"name": "r²SCAN", "program": "dft", "known_error": "On compounds of Pa to Cm in our tests, with or without rVV10, it missed over 50 measured formation enthalpies by 0.07 to 0.08 eV per atom and 147 volumes by 2.2% on average."}, "notes": ["A learned potential took the relaxation's first steps, and DFT finished it. No distortion of lower symmetry was looked for, except any that an order of spins or orbitals brings, so the crystal may be unstable against one.", "The values with spin–orbit coupling rest on a further run, with no atom moved and the spins started along c. All the others leave it out. With Pa to Cm we haven't tested the coupling's effect on the formation energy, which can differ much between functionals.", "The hull is built from a list of measured and predicted phases of these elements, in the same method. Most of those were relaxed by a learned potential and then loosely by DFT, which in a few left the potential's cell as it was.", "In our tests the cohesive energies of 22 transition metals missed by 0.4 eV per atom on average, and a compound carries its elements' errors in proportion.", "In our tests the cohesive energies of Th to Cm missed by up to 1 eV per atom.", "The states at the Fermi level are averaged over about 0.1 eV.", "The formation energy is relative to α-Np and hcp Os.", "A real form can lie above another if it is made at high pressure or temperature. DFT can also misrank two forms, as r²SCAN puts rutile above anatase, and hcp Co above bcc.", "A partly filled 5f shell has several states in r²SCAN, and a calculation can end in one that is up to 0.1 eV per atom above the lowest, with another gap and another ranking of the magnetic orders. In our tests, r²SCAN's volumes for metals with moments on uranium, plutonium or americium ran from 6% too small to 15% too large.", "The moments on neptunium are the spins alone, without the orbital moment, which opposes the spin and is usually as large or larger. The real moments on neptunium, and their order, may be quite different, and in many such metals they vanish.", "Neptunium has no stable isotope, so this crystal is radioactive.", "DFT can miss strong correlation in the 5f bands of neptunium, so the real states at the Fermi level may be quite different.", "r²SCAN can give a metal moments that are too large, or that the real one lacks, and can choose the wrong order."], "caution": "Some of these results are doubtful; see the notes after them.", "structure": {"origin_choice": 2, "cell": {"a": 7.554}, "sites": [["Np", "8a", 0.125, 0.125, 0.125], ["Os", "16d", 0.5, 0.5, 0.5]], "relaxed_in": "r²SCAN", "before_relaxation": {"source": "a measured one from the Crystallography Open Database", "space_group": "Fd-3m", "origin_choice": 2, "cell": {"a": 7.528}, "sites": [["Np", "8a", 0.125, 0.125, 0.125], ["Os", "16d", 0.5, 0.5, 0.5]]}}, "values": {"formation_energy_eV_per_atom": -0.183, "energy_above_hull_meV_per_atom": 14, "cohesive_energy_eV_per_atom": 7.05, "band_gap_eV": 0.0, "states_at_fermi_level_per_eV_per_atom": 1.06, "unenhanced_sommerfeld_coefficient_mJ_per_K2_per_mol_of_atoms": 2.51, "density_g_per_cm3": 19.03, "volume_Å3_per_atom": 17.96, "magnetic_order": "ferromagnetic", "kind_of_order_is_decided_in_this_method": true, "net_moment_μB_per_formula_unit": 3.12, "formation_energy_with_spin_orbit_eV_per_atom": -0.227, "band_gap_with_spin_orbit_eV": 0.0, "states_at_fermi_level_with_spin_orbit_per_eV_per_atom": 1.0, "dimensions_of_bonding": 3, "is_polar": false, "nearest_neighbours_Å": {"Os–Os": 2.67, "Np–Os": 3.13}, "neighbours": {"Np": "12 Os at 3.13 Å and 4 Np at 3.27 Å", "Os": "6 Os at 2.67 Å and 6 Np at 3.13 Å [icosahedron]"}, "lowest_mixture_of_other_formulas": [{"formula": "Np5Os3", "space_group": "I4/mcm", "share_of_atoms": 0.533, "formation_energy_eV_per_atom": -0.135, "structure_is_by_analogy": true}, {"formula": "Os", "share_of_atoms": 0.467}], "energy_above_that_mixture_meV_per_atom": -111}, "measured": ["Measured at an unlisted temperature: a = 7.528 Å (Lam and Mitchell, Journal of Nuclear Materials 44, 279, 1972; COD 1522345). The relaxed volume is 1.0% larger.", "The measured magnetic order is ferromagnetic, at low temperature (quoted by Dunlap et al., AIP Conference Proceedings, 1975).", "The measured net moment is 0.44 μB per formula unit, extrapolated to zero field, by magnetisation measurements, on a polycrystal (quoted by Wilhelm et al., arXiv:1303.2496, 2013). In Np the orbital moment opposes the spin and is often the larger, so the measured moment can't be compared with a calculated spin, and any nearness of the two is chance.", "The measured Curie temperature is 7.5 K (quoted by Dunlap et al., AIP Conference Proceedings, 1975).", "A real order can be non-collinear, or repeat over a longer distance than any of the few arrangements that are calculated.", "A measured moment includes the orbital part, which a calculation without spin–orbit coupling leaves out.", "Measured: Sommerfeld coefficient 30.7 mJ/(K²·mol of atoms) (paramagnetic state, above Curie temperature of 7.5 K, specific heat).", "Measured: Sommerfeld coefficient 68.3 mJ/(K²·mol of atoms) (Laves phase).", "Measured: band gap 0 eV (a metal, no gap).", "Measured: saturation moment per atom 0.1467 μB (bulk magnetization).", "Measured: saturation moment per atom 0.13 μB (Laves).", "Measured: saturation moment per atom 0.13 μB (0 K).", "Measured: volume 17.78 Å³/atom (diffraction)."], "notes_on_the_results": {"notes": ["The crystal lies 14 meV per atom above another structure of this formula, one built by analogy with a form of CeOs₂, in space group P6_3/mmc. That structure has a formation energy of −0.197 eV per atom and 17.9 Å³ per atom, and is listed with 12 atoms in its primitive cell. On its own mesh of k-points, that structure's gap is zero in r²SCAN.", "The relaxed crystal is itself among the listed phases, one from the Materials Project, and the Materials Project or the COD lists a sample in its space group."]}, "run_times": {"relaxation_and_ground_state": ["r²SCAN single point, 8 runs (spin-polarised): from 9 s (6 atoms, 5×5×5 k-mesh) to 44 s (12 atoms, 256 k-points, light settings) on 4 vCPUs (AMD EPYC), summing to 3.4 min.", "r²SCAN single point, 3 runs (spin-polarised): from 20 s (12 atoms, 216 k-points, light settings) to 64 s (24 atoms, 108 k-points, light settings) on 16 vCPUs (AMD EPYC), summing to 1.9 min.", "r²SCAN relaxation (6 atoms, 7×7×7 k-mesh, spin-polarised, 5 steps): 49 s on 4 vCPUs (AMD EPYC).", "r²SCAN relaxation (12 atoms, 196 k-points, spin-polarised, 5 steps): 44 s on 16 vCPUs (AMD EPYC).", "r²SCAN single point with band energies (6 atoms, 9×9×9 k-mesh, bands at 72 k-points, spin-polarised): 37 s on 4 vCPUs (AMD EPYC).", "r²SCAN single point with density of states (6 atoms, 6×6×6 k-mesh, 12×12×12 k-mesh for the density of states, spin-polarised): 25 s on 4 vCPUs (AMD EPYC).", "r²SCAN+SOC single point with density of states (6 atoms, 6×6×6 k-mesh, 12×12×12 k-mesh for the density of states): 67 s on 16 vCPUs (AMD EPYC).", "Together these used 81 vCPU-minutes."]}}